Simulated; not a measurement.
{"formula": "Pd5In3", "space_group": "Pbam", "property": "Bader charges", "method": {"name": "r²SCAN, with Bader's analysis of the density", "program": "our DFT code", "known_error": "In our tests on over 100 crystals, our DFT code's and VASP's mean charges of an element differed by 0.01 e in the median, and by about 0.3 e at most, in perchlorates, where our DFT code's match a calculation with all the electrons."}, "notes": ["Sites are numbered by element in the order of the structure's list, and are given only where an element's atoms differ by 0.05 e or more.", "A Bader charge is not an oxidation state: in a salt it's usually smaller, and in an alloy it also counts how the atoms share the space.", "Our own script averages the atoms' charges, and gives any maximum of the density on a bond between two like atoms of a non-metal or metalloid to those atoms.", "Electrons between the atoms, as in an electride, count as an atom's unless the density has a maximum there."], "values": {"mean_charges_e": {"Pd": -0.43, "In": 0.71}, "charges_of_unlike_sites_e": {"Pd1": -0.43, "Pd2": -0.39, "Pd3": -0.46, "In1": 0.67, "In2": 0.73}, "mean_basin_volumes_Å3": {"Pd": 17.5, "In": 15.4}}, "structure": {"cell": {"a": 5.656, "b": 11.137, "c": 4.246}, "sites": [["Pd", "2a", 0, 0, 0], ["Pd", "4g", 0.0683, 0.256, 0], ["Pd", "4h", 0.1981, 0.6095, 0.5], ["In", "2c", 0, 0.5, 0], ["In", "4h", 0.1779, 0.8574, 0.5]], "relaxed_in": "r²SCAN", "starting_structure": "a calculated one from the Materials Project"}, "ground_state": {"method": "r²SCAN", "program": "our DFT code", "energy_above_hull_meV_per_atom": 0, "magnetic_order": "none"}, "run_times": {"this_property": ["Our DFT code, r²SCAN single point with Bader charges (16 atoms, 378 k-points): 18 s on 16 vCPUs (AMD EPYC)."]}}